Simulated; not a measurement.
{"formula": "BaAgS2", "space_group": "P4/mmm", "property": "optical response and colour of a metal", "method": {"name": "r²SCAN+rVV10", "program": "dft", "known_error": "In our tests on 21 metals, its reflectance near 633 nm missed the measured one by 4 percentage points in the median, but by 19 to 28 in copper, TiN and AuAl₂, and in an earlier test by 38 in VN."}, "notes": ["The spectrum is that of independent particles, without local fields or spin–orbit coupling. The free electrons' damping isn't calculated, but taken as 0.1 eV. The transitions between bands are smeared by 0.1 eV, and their lifetimes, which would smooth peaks and dips, are left out.", "r²SCAN+rVV10 puts the filled d bands of Ag too high, so any transitions from them begin too low, in a true metal by some tenths of an eV.", "The lowest plasmon is taken as the first energy at which ε₁ rises through zero with an ε₂ under 2, or under 5 if that zero is sharp. The strongest peak of energy loss can lie far higher."], "structure": {"cell": {"a": 4.963, "c": 4.171}, "sites": [["Ag", "1a", 0, 0, 0], ["Ba", "1d", 0.5, 0.5, 0.5], ["S", "2f", 0, 0.5, 0]], "relaxed_in": "r²SCAN+rVV10", "starting_structure": "a calculated one from the Alexandria database"}, "values": {"unscreened_plasma_energy_of_free_electrons_eV": 3.97, "least_unscreened_plasma_energy_over_polarisations_eV": 0.37, "polarisation_of_plasmon_and_onset": "across c", "lowest_plasmon_eV": 2.48, "interband_onset_eV": 0.46, "width_of_clear_window_above_plasmon_eV": 0.0, "reflectance_percent": {"450 nm": 11, "550 nm": 34, "633 nm": 44, "650 nm": 44}, "permittivity_at_633_nm": {"ε1": -1.0, "ε2": 2.4}, "dip_in_reflectance": {"wavelength_nm": 460, "reflectance_percent": 10}, "interband_ε2": {"0.5 eV": 0.93, "0.75 eV": 2.4, "1 eV": 3.8, "1.25 eV": 4.5, "1.5 eV": 4.5, "2 eV": 1.9, "3 eV": 1.3, "5 eV": 3.2}, "plasmonic_quality_−ε1/ε2_at_633_nm": 0.42, "colour_CIELAB": {"L*": 64, "a*": 6, "b*": 41, "C*": 41}, "sunlight_absorbed_by_an_opaque_piece_percent": 60, "daylight_through_a_10_nm_film_percent": 75, "width_of_hyperbolic_range_eV": 0.94, "absorption_of_a_small_sphere_in_water_um2_per_um3": {"400 to 700 nm": 25, "700 to 1350 nm": 11}, "mean_interband_ε2_from_800_to_2500_nm": 3.5}, "ground_state": {"method": "r²SCAN+rVV10", "program": "dft", "energy_above_hull_meV_per_atom": 58, "magnetic_order": "none"}, "notes_on_the_results": {"notes": ["A reflectance is a flat surface's at normal incidence, and the colour is that of its mirror reflection in daylight. They and ε are means over polarisations. The film is free-standing, and the sunlight is AM1.5G. The sphere is far smaller than the wavelength, and a value for a range is a mean over photon energy. The dip is the lowest clear local minimum from 390 to 750 nm, and its place is only rough.", "The crystal is so anisotropic that the film is calculated from the whole tensor of ε, and not from its mean. The film's value is the daylight that passes through flat grains which are much wider than the wavelength, averaged over all their orientations, for unpolarised light that falls face on. A single crystal 10 nm thick would pass 65 to 86%, depending on its orientation. A film whose grains are far smaller than its thickness would pass 74%, by Bruggeman's effective medium. We haven't tested either model of the grains against a measured film, and grains of a size between them can give a value outside both.", "The free electrons' plasma energy is 3.97 eV (4.9 across c and 0.4 along c). The plasmon is given for light polarised across c, where the crystal conducts best. With the transitions between bands, the lowest plasmon lies at 2.48 eV, where that polarisation's ε₁ rises through zero and ε₂, with the free electrons' part, is 1.4. By axis, the lowest plasmons are: 2.48 eV across c and none under 8 eV (a zero at 0.13 eV is too damped) along c.", "Up to 8 eV, the mean ε₂ of the transitions between bands has local peaks of 4.6 at 1.4 eV and 8.4 at 6.2 eV. For light polarised across c, the ε₂ of the transitions between bands first reaches 1 at 0.46 eV. It is over 1 at the plasmon, so no clear window, in which it would stay under 1, opens there.", "At 633 nm, by axis, ε is −4.1 + 3.6i across c and 5.1 + 0.04i along c. Depending on the polarisation, it reflects 59% across c and 15% along c, a contrast of 44 points.", "Between 0.5 and 5 eV, a small sphere of it in water absorbs with its most prominent peak at 2.10 eV, where its cross-section for each volume is 57 μm² per μm³ and ε is −2.8 + 2.4i for the polarisation that absorbs most. The sphere's plasmon needs ε₁ near −3.5 and a small ε₂.", "From 0.3 eV, the lowest energy that is looked at, to 1.24 eV the crystal is hyperbolic: ε₁ is negative for one polarisation and positive for another, and in both larger in size than ε₂. The loss matters least at 0.55 eV, where ε is −64 + 15i across c and 4.8 + 0.20i along c. Its upper end is set by the negative ε₁, and just beyond it ε is −7.8 + 7.8i across c. The next widest such range is from 1.90 to 2.17 eV."]}, "run_times": {"this_property": ["r²SCAN+rVV10 single point with independent-particle optics (4 atoms, 588 k-points, 294-point k-mesh for the optics, 55 bands, k·p interpolation between the k-points): 30 s on 4 vCPUs (Intel Xeon)."]}}